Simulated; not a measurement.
{"formula": "Pa(SO4)3", "space_group": "P6_3/m", "property": "magnetic ground state among collinear orders", "method": {"name": "r²SCAN", "program": "dft", "known_error": "On oxides and halides that come out as metals without a U in our tests, it told rightly whether a magnet has a net moment or is an antiferromagnet in 25 of 44, and gave moments to 32 of 38 that have no magnetic order. Its competing phases and elements may have used any of our builds. Put on one zero, their energies agreed within 0.13 meV per atom in nine of ten, but about one magnetic run in fifty ended in another state."}, "notes": ["The moments are spins alone, and a site's is that within a sphere whose radius is about 0.4 of its atom's shortest bond.", "A label such as O1 counts that element's sites, in the structure's order.", "The values with spin–orbit coupling rest on a further run, with no atom moved and the spins started along c. All the others leave it out.", "Few compounds of Pa have been made, so a missing competing phase is likelier than usual.", "Without a U, r²SCAN can turn an insulating oxide or halide with moments into a metal.", "r²SCAN can give a metal moments that are too large, or that the real one lacks, and can choose the wrong order."], "caution": "Some of these results are doubtful; see the notes after them.", "values": {"magnetic_order": "ferromagnetic", "kind_of_order_is_decided_in_this_method": false, "net_moment_μB_per_formula_unit": 1.0, "magnetisation_T": 0.054, "site_moments_μB": {"O1": 0.1, "O2": 0.11}, "spin_polarisation_at_fermi_level_percent": -100, "whole_band_gap_of_the_insulating_spin_eV": 2.68, "with_spin_orbit": {"net_spin_moment_μB_per_formula_unit": 1.0}, "without_it_on_the_same_k_points": {"net_spin_moment_μB_per_formula_unit": 1.0}, "list_of_orders": [{"order": "parallel spins", "energy_meV_per_magnetic_atom": 0}, {"order": "weak moments", "energy_meV_per_magnetic_atom": 2.2}, {"order": "no moments", "energy_meV_per_magnetic_atom": 17.0}]}, "structure": {"cell": {"a": 9.498, "c": 5.497}, "sites": [["Pa", "2c", "1/3", "2/3", 0.25], ["S", "6h", 0.393, 0.095, 0.25], ["O", "6h", 0.083, 0.3935, 0.25], ["O", "6h", 0.2807, 0.1541, 0.25], ["O", "12i", 0.1548, 0.6507, 0.5331]], "relaxed_in": "r²SCAN", "starting_structure": "a calculated one from the Alexandria database"}, "ground_state": {"method": "r²SCAN", "program": "dft", "energy_above_hull_meV_per_atom": 0}, "notes_on_the_results": {"notes": ["By their coarse meshes of k-points, the list's energies can be several meV off.", "The polarisation is averaged over about 0.1 eV, and is negative since it favours the minority spin.", "The magnetic order is undecided, since the lowest states are too close to rank with confidence. One of them has a net moment of 0.3 μB per formula unit, and the values are for another.", "No state is clearly lower than this one, of those found from eight collinear starts. The list's distances and energies, per magnetic atom, are from rougher runs with fewer k-points, on the structure relaxed from parallel spins. With the two compared states relaxed and with the full k-points, the best other state, which has no moments, lies 16.7 meV per magnetic atom higher. One rougher run, whose opposed spins are slight within the atomic spheres, ended 3.8 meV per magnetic atom above parallel spins, and isn't counted among the other states. So parallel spins may lead by less or not at all. The atoms that count as magnetic here are half of the O.", "The ground state's Fermi level lies about 0.1 eV below a gap of about 2.2 eV, with 2 holes between them for every 32 atoms. It is a half-metal, with its gap in the majority spin."]}}